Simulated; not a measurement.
{"formula": "SrPdCuAl", "space_group": "R3m", "property": "surface energy and work function", "of": {"face": "(1 0 -1 1)", "terminations": ["half a plane of Al, with Pd at 1.14 Å beneath it as cut", "half a plane of Al, with Cu at 1.12 Å beneath it as cut"]}, "method": {"name": "r²SCAN on a slab", "program": "dft", "known_error": "In our r²SCAN tests, work functions were 0.2 eV too low on average and up to 0.7 (37 faces of 16 crystals), and five elements' mean surface energies within 21% of measurement; compounds' are untested."}, "notes": ["The surface stress is rough: in our test on one face of a metal, it went from 0.8 to 1.9 N/m with the mesh and the thickness.", "The cut leaves half of one plane on each side, and a face that ends in a whole plane can have very different values.", "The cut breaks 12.6 Sr–Al (3.62 to 3.72 Å), 6.3 Cu–Al (2.54 Å), 6.3 Pd–Al (2.53 Å), 4.2 Pd–Cu (2.63 Å), 4.2 Sr–Cu (3.41 Å) and 4.2 Sr–Pd (3.38 Å) bonds per nm², for the two new faces together.", "The slab's two sides differ, so its energy and stress are their means, and any pair of numbers is in the order of the terminations.", "The slab is bare and stoichiometric. A learned potential (PET-OMat) chose its cut and starting positions, from which r²SCAN relaxed it, with its middle held. A reconstruction may have been missed, and no other thickness was tried."], "structure": {"cell": {"a": 4.34, "c": 16.083}, "sites": [["Sr", "3a", 0, 0, 0], ["Pd", "3a", 0, 0, 0.1923], ["Cu", "3a", 0, 0, 0.8103], ["Al", "3a", 0, 0, 0.5045]], "relaxed_in": "r²SCAN", "starting_structure": "a calculated one from the Alexandria database", "slab": {"atoms": 32, "thickness_A": 14.6, "surface_cell": {"a": 4.34, "b": 11.01, "gamma": 90.0}}}, "values": {"mean_surface_energy_J_per_m2": 1.17, "work_function_eV": [3.86, 3.86], "mean_tensile_surface_stress_averaged_over_directions_N_per_m": 0.5, "outer_atoms_move_out_from_slab_middle_A": [{"Al": -0.17}, {"Al": -0.15}]}, "ground_state": {"method": "r²SCAN", "program": "dft", "energy_above_hull_meV_per_atom": 9, "magnetic_order": "none"}, "notes_on_the_results": {"notes": ["Another cut of this face gives 1.14 J/m², as the mean of its two sides."]}, "run_times": {"this_property": ["The learned potential PET-OMat, first guess at the structure, which DFT may not use (4 atoms): 9 s on 4 vCPUs (AMD EPYC).", "The learned potential PET-OMat, screening and relaxations of candidate slabs, 3 runs (at most 112 atoms): from 24 s (1 face) to 2.7 min (14 faces) on 16 vCPUs, summing to 3.6 min.", "r²SCAN relaxation in a fixed cell, 5 runs (cell with vacuum, 4 steps): from 11 s (12 atoms, 81 k-points) to 61 s (48 atoms, 25 k-points) on 16 vCPUs, summing to 3.4 min.", "r²SCAN single point, 4 runs: from 21 s (4 atoms, 13×13×13 k-mesh) to 2.0 min (4 atoms, 3,042 k-points) on 4 vCPUs (Intel Xeon), summing to 5.0 min.", "r²SCAN single point, 6 runs: from 39 s (24 atoms, 104 k-points, cell with vacuum) to 3.3 min (48 atoms, 56 k-points, cell with vacuum) on 16 vCPUs, summing to 7.8 min.", "Together these used 4.3 vCPU-hours.", "These runs were for 5 cuts of its faces together."]}}